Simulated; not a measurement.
{"formula": "ThN", "space_group": "Fm-3m", "property": "relaxed structure and ground state", "method": {"name": "RPBE", "program": "dft", "in_general": "The crystal is relaxed with density functional theory in a plane-wave PAW code, using RPBE, a GGA functional, with spin. DFT starts from a learned potential's guess (PET-MAD or PET-OMat) where that lies near the starting structure, and from the starting structure too where the guess goes far. A few collinear magnetic orders are tried wherever a moment survives, and the relaxation keeps the starting symmetry unless such an order lowers it. All this is at 0 K, for perfectly ordered crystals, without zero-point energy, spin–orbit coupling, a Hubbard U or long-range dispersion forces."}, "notes": ["Thorium has no stable isotope, so this crystal is radioactive."], "structure": {"cell": {"a": 5.198}, "sites": [["Th", "4a", 0, 0, 0], ["N", "4b", 0.5, 0.5, 0.5]], "relaxed_in": "RPBE", "starting_structure": "a measured one from the Crystallography Open Database", "before_relaxation": {"space_group": "Fm-3m", "cell": {"a": 5.15}, "sites": [["Th", "4a", 0, 0, 0], ["N", "4b", 0.5, 0.5, 0.5]]}}, "values": {"volume_Å3_per_atom": 17.55, "density_g_per_cm3": 11.64, "formation_energy_eV_per_atom": -1.39, "band_gap_eV": 0.0, "magnetic_order": "none"}, "measured": ["Measured at an unlisted temperature: a = 5.150 Å (Holleck and Smailos, Journal of Nuclear Materials 91, 237, 1980; COD 1538279). The relaxed volume is 2.8% larger."], "notes_on_the_results": {"notes": ["Relaxed ThN: space group Fm-3m, 2 atoms in the primitive cell, 17.55 Å³ per atom, 11.64 g/cm³", "Neighbours: Th has 6 N at 2.60 Å and 12 Th at 3.68 Å [ThN₆ octahedron]. N has 6 Th at 2.60 Å.", "Formation energy: −1.390 eV per atom, from fcc Th (space group Fm-3m) and N₂ molecules.", "Magnetism: no moments. No lower state came from starting with parallel spins.", "Band gap (RPBE): none, so it is a metal. The density of states at the Fermi level, averaged over about 0.1 eV, is 0.55 per eV per atom."]}, "run_times": {"this_calculation": ["RPBE single point, 4 runs (2 atoms): from 3 s (7×7×7 k-mesh, spin-polarised) to 5 s (12×12×12 k-mesh, spin-polarised, light settings) on 4 vCPUs, summing to 15 s.", "RPBE relaxation, 2 runs (2 atoms): 4 s (14×14×14 k-mesh, 4 steps) and 4 s (18×18×18 k-mesh, 2 steps) on 4 vCPUs (AMD EPYC).", "RPBE single point with band energies (2 atoms, 11×11×11 k-mesh, bands at 199 k-points): 3 s on 4 vCPUs (AMD EPYC).", "Together these used 1.7 vCPU-minutes."]}}